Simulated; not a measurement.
{"material": "amorphous Si₀.₆P₀.₄O₂.₂ on GaN", "family": "amorphous insulators on GaN and silicon carbide", "design": {"channel": "GaN", "host": "Si", "guest": "P", "share": 0.4, "nitrogen": 0}, "what": "one periodic stack of amorphous Si₀.₆P₀.₄O₂.₂ and GaN(0001), with two interfaces", "formula": "Ga120H18N120O86P14Si21", "method": "Quenched from the melt with the learned potential PET-MAD, and partly relaxed in r²SCAN with the channel's inner planes held. The barriers use this stack's line-up, HSE06 edges for the channel, and dielectric-dependent PBE0 edges for the vibrating glass. The channel is two mirrored halves, whose backs are capped with hydrogen and face each other across a gap.", "check_against_measurements": {"summary": "Barriers for holes were compared with 18 photoemission values from three groups, mostly of simple oxides on GaN. A change of insulator within one group's values was 0.63 eV off, against 1.03 eV for predicting no change, but among the metal oxides alone it was hardly better than predicting no change. Barriers for electrons failed the same check (1.6 eV off, no better than no change), and oxynitrides, the interface's own dipole and the other properties are unchecked.", "properties": {"barrier for holes": {"bar": "missed, with an error in a change of 0.63 eV, where 0.5 was allowed and predicting no change gives 1.03", "least_change_taken_as_resolved": "0.65 eV"}}, "failed": {"barrier for electrons": "an error in a change of 1.63 eV, against a bar of 0.50 and 1.60 for predicting no change"}}, "known_limit": "Against 12 measured cases on GaN and SiC, ten of this method's conduction edges were within about 0.8 eV, as often high as low. MgO's was about 3 eV too low, and that of an oxide of Al and Ti 1.5 eV too high. So a change in the barrier for electrons between insulators was no better than predicting none.", "caveats": ["By our own rule, a cell is partly crystallised if its cations' strongest Bragg peak is over half a perfect crystal's. Glassy ones have 0.15 to 0.4 of it, and some lie between.", "The hybrid's gaps of these glasses can miss those of real films by about 2 eV either way. Silica's is 9.9 eV against a measured 8.9 (Afanas'ev and Stesmans, 2000), and MgO's barriers on GaN are 2.3 eV for holes and 0.1 for electrons, against a measured 1.2 and 2.8 (Supardan and colleagues, 2019)."], "against_photoemission": "This very pair wasn't compared. In the check's SiO₂ on GaN, the barrier for holes is within 0.1 eV of the median of 2 series of measurements (whose values span 1.2 eV). This design may miss by another amount.", "quench_ps": 13.8, "partly_crystallised": false, "strongest_bragg_peak_of_the_cations": 0.216, "barriers_ev": {"electrons": 3.724, "holes": 2.886}, "r2scan_gap_at_one_k_point_ev": 0.012, "largest_force_left_ev_angstrom": 0.106, "structure_from_learned_potential": {"lattice_angstrom": [[9.567, 5.524, 0.0], [-9.567, 5.524, 0.0], [0.0, 0.0, 44.906]], "sites_fractional": [["Ga", 0.9997, 0.496, 0.6271], ["Ga", 0.1624, 0.8334, 0.6251], ["Ga", 0.9976, 0.0031, 0.6265], ["Ga", 0.1606, 0.3288, 0.6251], ["Ga", 0.3334, 0.6635, 0.6234], ["Ga", 0.3269, 0.1669, 0.6252], ["Ga", 0.4947, 0.4986, 0.6242], ["Ga", 0.664, 0.8309, 0.6243], ["Ga", 0.4915, 0.9928, 0.6243], ["Ga", 0.661, 0.3325, 0.6227], ["Ga", 0.8295, 0.6653, 0.6252], ["Ga", 0.8186, 0.166, 0.6272], ["N", 0.164, 0.6648, 0.6114], ["N", 0.3272, 0.9994, 0.6105], ["N", 0.1619, 0.1648, 0.6088], ["N", 0.3282, 0.4947, 0.6099], ["N", 0.5004, 0.8321, 0.6088], ["N", 0.495, 0.3322, 0.6097], ["N", 0.6634, 0.6639, 0.6098], ["N", 0.8295, 0.0042, 0.6118], ["N", 0.6548, 0.1635, 0.6097], ["N", 0.8344, 0.4988, 0.6111], ["N", 0.9931, 0.8325, 0.6111], ["N", 0.991, 0.3273, 0.6113], ["Ga", 0.166, 0.6663, 0.5678], ["Ga", 0.3325, 0.0004, 0.5674], ["Ga", 0.1661, 0.1664, 0.567], ["Ga", 0.3326, 0.4987, 0.567], ["Ga", 0.5007, 0.8334, 0.5666], ["Ga", 0.4986, 0.3328, 0.5669], ["Ga", 0.6664, 0.6664, 0.567], ["Ga", 0.8337, 0.0015, 0.5682], ["Ga", 0.6655, 0.1659, 0.5669], ["Ga", 0.8345, 0.5003, 0.5676], ["Ga", 0.9989, 0.8338, 0.5678], ["Ga", 0.9986, 0.332, 0.568], ["N", 0.0, 0.5, 0.5527], ["N", 0.1667, 0.8333, 0.5527], ["N", 0.0, 0.0, 0.5527], ["N", 0.1667, 0.3333, 0.5527], ["N", 0.3333, 0.6667, 0.5527], ["N", 0.3333, 0.1667, 0.5527], ["N", 0.5, 0.5, 0.5527], ["N", 0.6667, 0.8333, 0.5527], ["N", 0.5, 0.0, 0.5527], ["N", 0.6667, 0.3333, 0.5527], ["N", 0.8333, 0.6667, 0.5527], ["N", 0.8333, 0.1667, 0.5527], ["Ga", 0.0, 0.5, 0.5091], ["Ga", 0.1667, 0.8333, 0.5091], ["Ga", 0.0, 0.0, 0.5091], ["Ga", 0.1667, 0.3333, 0.5091], ["Ga", 0.3333, 0.6667, 0.5091], ["Ga", 0.3333, 0.1667, 0.5091], ["Ga", 0.5, 0.5, 0.5091], ["Ga", 0.6667, 0.8333, 0.5091], ["Ga", 0.5, 0.0, 0.5091], ["Ga", 0.6667, 0.3333, 0.5091], ["Ga", 0.8333, 0.6667, 0.5091], ["Ga", 0.8333, 0.1667, 0.5091], ["N", 0.1667, 0.6667, 0.4949], ["N", 0.3333, 1.0, 0.4949], ["N", 0.1667, 0.1667, 0.4949], ["N", 0.3333, 0.5, 0.4949], ["N", 0.5, 0.8333, 0.4949], ["N", 0.5, 0.3333, 0.4949], ["N", 0.6667, 0.6667, 0.4949], ["N", 0.8333, 1.0, 0.4949], ["N", 0.6667, 0.1667, 0.4949], ["N", 0.8333, 0.5, 0.4949], ["N", 0.0, 0.8333, 0.4949], ["N", 1.0, 0.3333, 0.4949], ["Ga", 0.1667, 0.6667, 0.4513], ["Ga", 0.3333, 1.0, 0.4513], ["Ga", 0.1667, 0.1667, 0.4513], ["Ga", 0.3333, 0.5, 0.4513], ["Ga", 0.5, 0.8333, 0.4513], ["Ga", 0.5, 0.3333, 0.4513], ["Ga", 0.6667, 0.6667, 0.4513], ["Ga", 0.8333, 1.0, 0.4513], ["Ga", 0.6667, 0.1667, 0.4513], ["Ga", 0.8333, 0.5, 0.4513], ["Ga", 0.0, 0.8333, 0.4513], ["Ga", 1.0, 0.3333, 0.4513], ["N", 0.0, 0.5, 0.437], ["N", 0.1667, 0.8333, 0.437], ["N", 0.0, 0.0, 0.437], ["N", 0.1667, 0.3333, 0.437], ["N", 0.3333, 0.6667, 0.437], ["N", 0.3333, 0.1667, 0.437], ["N", 0.5, 0.5, 0.437], ["N", 0.6667, 0.8333, 0.437], ["N", 0.5, 0.0, 0.437], ["N", 0.6667, 0.3333, 0.437], ["N", 0.8333, 0.6667, 0.437], ["N", 0.8333, 0.1667, 0.437], ["Ga", 0.0, 0.5, 0.3935], ["Ga", 0.1667, 0.8333, 0.3935], ["Ga", 0.0, 0.0, 0.3935], ["Ga", 0.1667, 0.3333, 0.3935], ["Ga", 0.3333, 0.6667, 0.3935], ["Ga", 0.3333, 0.1667, 0.3935], ["Ga", 0.5, 0.5, 0.3935], ["Ga", 0.6667, 0.8333, 0.3935], ["Ga", 0.5, 0.0, 0.3935], ["Ga", 0.6667, 0.3333, 0.3935], ["Ga", 0.8333, 0.6667, 0.3935], ["Ga", 0.8333, 0.1667, 0.3935], ["N", 0.1667, 0.6667, 0.3792], ["N", 0.3333, 1.0, 0.3792], ["N", 0.1667, 0.1667, 0.3792], ["N", 0.3333, 0.5, 0.3792], ["N", 0.5, 0.8333, 0.3792], ["N", 0.5, 0.3333, 0.3792], ["N", 0.6667, 0.6667, 0.3792], ["N", 0.8333, 1.0, 0.3792], ["N", 0.6667, 0.1667, 0.3792], ["N", 0.8333, 0.5, 0.3792], ["N", 0.0, 0.8333, 0.3792], ["N", 1.0, 0.3333, 0.3792], ["H", 0.3333, 1.0, 0.3565], ["H", 0.1667, 0.1667, 0.3565], ["H", 0.3333, 0.5, 0.3565], ["H", 0.5, 0.8333, 0.3565], ["H", 0.6667, 0.6667, 0.3565], ["H", 0.6667, 0.1667, 0.3565], ["H", 0.8333, 0.5, 0.3565], ["H", 0.0, 0.8333, 0.3565], ["H", 1.0, 0.3333, 0.3565], ["Ga", 0.9998, 0.4926, 0.9937], ["Ga", 0.1693, 0.8304, 0.9975], ["Ga", 0.9974, 0.9984, 0.0002], ["Ga", 0.1697, 0.3327, 0.0022], ["Ga", 0.3375, 0.6682, 0.0017], ["Ga", 0.3366, 0.1689, 0.0011], ["Ga", 0.4988, 0.5, 0.0025], ["Ga", 0.6683, 0.8355, 0.001], ["Ga", 0.506, 0.0068, 0.9984], ["Ga", 0.6743, 0.3386, 0.001], ["Ga", 0.8327, 0.6709, 0.9974], ["Ga", 0.8323, 0.1637, 0.9996], ["N", 0.1665, 0.6658, 0.0135], ["N", 0.3341, 0.9992, 0.0127], ["N", 0.1659, 0.163, 0.014], ["N", 0.3342, 0.4999, 0.0171], ["N", 0.5028, 0.8383, 0.0141], ["N", 0.5014, 0.3334, 0.0165], ["N", 0.6671, 0.6674, 0.0146], ["N", 0.8346, 0.9994, 0.0159], ["N", 0.6701, 0.171, 0.015], ["N", 0.8388, 0.5093, 0.0132], ["N", 0.004, 0.8332, 0.0129], ["N", 0.9998, 0.3308, 0.0134], ["Ga", 0.1653, 0.6659, 0.0566], ["Ga", 0.3333, 0.9991, 0.0567], ["Ga", 0.1664, 0.1659, 0.0577], ["Ga", 0.3337, 0.5001, 0.059], ["Ga", 0.5007, 0.8343, 0.0574], ["Ga", 0.5005, 0.3333, 0.0585], ["Ga", 0.6676, 0.6668, 0.0576], ["Ga", 0.8337, 0.0004, 0.0581], ["Ga", 0.6671, 0.1673, 0.0576], ["Ga", 0.8351, 0.5022, 0.0565], ["Ga", 0.0007, 0.8326, 0.0566], ["Ga", 0.9992, 0.3338, 0.0568], ["N", 0.0, 0.5, 0.0721], ["N", 0.1667, 0.8333, 0.0721], ["N", 0.0, 0.0, 0.0721], ["N", 0.1667, 0.3333, 0.0721], ["N", 0.3333, 0.6667, 0.0721], ["N", 0.3333, 0.1667, 0.0721], ["N", 0.5, 0.5, 0.0721], ["N", 0.6667, 0.8333, 0.0721], ["N", 0.5, 0.0, 0.0721], ["N", 0.6667, 0.3333, 0.0721], ["N", 0.8333, 0.6667, 0.0721], ["N", 0.8333, 0.1667, 0.0721], ["Ga", 0.0, 0.5, 0.1157], ["Ga", 0.1667, 0.8333, 0.1157], ["Ga", 0.0, 0.0, 0.1157], ["Ga", 0.1667, 0.3333, 0.1157], ["Ga", 0.3333, 0.6667, 0.1157], ["Ga", 0.3333, 0.1667, 0.1157], ["Ga", 0.5, 0.5, 0.1157], ["Ga", 0.6667, 0.8333, 0.1157], ["Ga", 0.5, 0.0, 0.1157], ["Ga", 0.6667, 0.3333, 0.1157], ["Ga", 0.8333, 0.6667, 0.1157], ["Ga", 0.8333, 0.1667, 0.1157], ["N", 0.1667, 0.6667, 0.1299], ["N", 0.3333, 1.0, 0.1299], ["N", 0.1667, 0.1667, 0.1299], ["N", 0.3333, 0.5, 0.1299], ["N", 0.5, 0.8333, 0.1299], ["N", 0.5, 0.3333, 0.1299], ["N", 0.6667, 0.6667, 0.1299], ["N", 0.8333, 1.0, 0.1299], ["N", 0.6667, 0.1667, 0.1299], ["N", 0.8333, 0.5, 0.1299], ["N", 0.0, 0.8333, 0.1299], ["N", 1.0, 0.3333, 0.1299], ["Ga", 0.1667, 0.6667, 0.1735], ["Ga", 0.3333, 1.0, 0.1735], ["Ga", 0.1667, 0.1667, 0.1735], ["Ga", 0.3333, 0.5, 0.1735], ["Ga", 0.5, 0.8333, 0.1735], ["Ga", 0.5, 0.3333, 0.1735], ["Ga", 0.6667, 0.6667, 0.1735], ["Ga", 0.8333, 1.0, 0.1735], ["Ga", 0.6667, 0.1667, 0.1735], ["Ga", 0.8333, 0.5, 0.1735], ["Ga", 0.0, 0.8333, 0.1735], ["Ga", 1.0, 0.3333, 0.1735], ["N", 0.0, 0.5, 0.1878], ["N", 0.1667, 0.8333, 0.1878], ["N", 0.0, 0.0, 0.1878], ["N", 0.1667, 0.3333, 0.1878], ["N", 0.3333, 0.6667, 0.1878], ["N", 0.3333, 0.1667, 0.1878], ["N", 0.5, 0.5, 0.1878], ["N", 0.6667, 0.8333, 0.1878], ["N", 0.5, 0.0, 0.1878], ["N", 0.6667, 0.3333, 0.1878], ["N", 0.8333, 0.6667, 0.1878], ["N", 0.8333, 0.1667, 0.1878], ["Ga", 0.0, 0.5, 0.2313], ["Ga", 0.1667, 0.8333, 0.2313], ["Ga", 0.0, 0.0, 0.2313], ["Ga", 0.1667, 0.3333, 0.2313], ["Ga", 0.3333, 0.6667, 0.2313], ["Ga", 0.3333, 0.1667, 0.2313], ["Ga", 0.5, 0.5, 0.2313], ["Ga", 0.6667, 0.8333, 0.2313], ["Ga", 0.5, 0.0, 0.2313], ["Ga", 0.6667, 0.3333, 0.2313], ["Ga", 0.8333, 0.6667, 0.2313], ["Ga", 0.8333, 0.1667, 0.2313], ["N", 0.1667, 0.6667, 0.2456], ["N", 0.3333, 1.0, 0.2456], ["N", 0.1667, 0.1667, 0.2456], ["N", 0.3333, 0.5, 0.2456], ["N", 0.5, 0.8333, 0.2456], ["N", 0.5, 0.3333, 0.2456], ["N", 0.6667, 0.6667, 0.2456], ["N", 0.8333, 1.0, 0.2456], ["N", 0.6667, 0.1667, 0.2456], ["N", 0.8333, 0.5, 0.2456], ["N", 0.0, 0.8333, 0.2456], ["N", 1.0, 0.3333, 0.2456], ["H", 0.3333, 1.0, 0.2683], ["H", 0.1667, 0.1667, 0.2683], ["H", 0.3333, 0.5, 0.2683], ["H", 0.5, 0.8333, 0.2683], ["H", 0.6667, 0.6667, 0.2683], ["H", 0.6667, 0.1667, 0.2683], ["H", 0.8333, 0.5, 0.2683], ["H", 0.0, 0.8333, 0.2683], ["H", 1.0, 0.3333, 0.2683], ["P", 0.5632, 0.2624, 0.8496], ["Si", 0.2192, 0.1709, 0.7461], ["O", 0.5496, 0.9858, 0.8384], ["O", 0.9582, 0.2461, 0.7085], ["O", 0.7977, 0.6184, 0.666], ["O", 0.3535, 0.2046, 0.9598], ["O", 0.5087, 0.3451, 0.9165], ["O", 0.5381, 0.8381, 0.7042], ["O", 0.385, 0.6345, 0.9634], ["O", 0.1809, 0.5092, 0.8654], ["O", 0.8713, 0.4102, 0.9621], ["Si", 0.7261, 0.9243, 0.8919], ["O", 0.9787, 0.4304, 0.9065], ["Si", 0.7423, 0.6715, 0.7931], ["O", 0.0384, 0.7474, 0.7176], ["O", 0.6343, 0.9559, 0.9147], ["Si", 0.2971, 0.0498, 0.8863], ["O", 0.169, 0.1836, 0.7136], ["O", 0.6524, 0.4906, 0.7113], ["O", 0.1943, 0.8149, 0.9565], ["O", 0.7886, 0.06, 0.8684], ["O", 0.4491, 0.723, 0.8285], ["P", 0.8396, 0.1174, 0.724], ["O", 0.5283, 0.1685, 0.7021], ["O", 0.7747, 0.472, 0.913], ["Si", 0.1897, 0.363, 0.791], ["O", 0.6118, 0.3147, 0.9622], ["P", 0.6465, 0.4722, 0.9001], ["O", 0.0244, 0.6147, 0.7709], ["O", 0.9658, 0.9762, 0.9596], ["O", 0.3434, 0.8618, 0.7965], ["O", 0.4404, 0.5392, 0.8637], ["Si", 0.6821, 0.8405, 0.6972], ["O", 0.2613, 0.7575, 0.6982], ["O", 0.0713, 0.4993, 0.7248], ["Si", 0.0165, 0.9269, 0.7884], ["O", 0.2294, 0.1308, 0.9042], ["O", 0.0618, 0.0218, 0.8192], ["P", 0.1698, 0.8148, 0.9227], ["O", 0.2225, 0.3654, 0.9625], ["O", 0.2571, 0.9745, 0.7054], ["O", 0.5266, 0.0224, 0.9586], ["O", 0.8667, 0.1064, 0.7576], ["O", 0.3095, 0.9454, 0.9095], ["O", 0.7768, 0.1433, 0.8118], ["O", 0.8477, 0.8346, 0.7846], ["P", 0.1253, 0.1765, 0.8924], ["O", 0.3332, 0.7195, 0.7499], ["O", 0.8365, 0.7165, 0.9563], ["O", 0.4475, 0.9393, 0.6627], ["O", 0.6501, 0.6046, 0.9023], ["Si", 0.2781, 0.4455, 0.855], ["O", 0.1661, 0.3151, 0.665], ["P", 0.8318, 0.85, 0.947], ["O", 0.1745, 0.4867, 0.7767], ["Si", 0.1699, 0.1787, 0.6773], ["Si", 0.399, 0.0747, 0.7233], ["O", 0.7448, 0.1688, 0.6649], ["O", 0.6204, 0.4098, 0.8676], ["O", 0.836, 0.6018, 0.8028], ["Si", 0.408, 0.7996, 0.6815], ["O", 0.9235, 0.8051, 0.8505], ["O", 0.284, 0.4206, 0.8201], ["O", 0.6961, 0.8322, 0.9608], ["Si", 0.6688, 0.0767, 0.9398], ["O", 0.8253, 0.8841, 0.9133], ["O", 0.3649, 0.1704, 0.7446], ["O", 0.5336, 0.502, 0.6649], ["O", 0.651, 0.357, 0.6647], ["O", 0.0221, 0.0485, 0.8717], ["O", 0.8123, 0.3687, 0.705], ["O", 0.6904, 0.7266, 0.719], ["O", 0.132, 0.5314, 0.9618], ["O", 0.4386, 0.985, 0.7465], ["O", 0.219, 0.2908, 0.8694], ["O", 0.7043, 0.1207, 0.7215], ["Si", 0.8912, 0.2116, 0.7862], ["O", 0.1161, 0.8116, 0.6643], ["P", 0.5964, 0.5766, 0.7315], ["O", 0.0312, 0.0375, 0.6658], ["O", 0.8001, 0.1136, 0.9612], ["P", 0.4083, 0.8539, 0.7645], ["P", 0.9987, 0.658, 0.8022], ["O", 0.2521, 0.5069, 0.9173], ["Si", 0.6879, 0.2175, 0.6931], ["O", 0.0477, 0.6127, 0.8276], ["P", 0.0421, 0.9469, 0.8501], ["Si", 0.1384, 0.5343, 0.8984], ["Si", 0.9709, 0.4041, 0.6985], ["P", 0.2495, 0.5083, 0.9516], ["O", 0.8204, 0.9834, 0.7101], ["O", 0.446, 0.5142, 0.7303], ["O", 0.6369, 0.6519, 0.8197], ["Si", 0.0493, 0.4909, 0.7599], ["O", 0.0951, 0.0272, 0.7613], ["O", 0.3825, 0.6683, 0.6618], ["O", 0.5085, 0.4715, 0.962], ["O", 0.0207, 0.4691, 0.6664], ["O", 0.0714, 0.8195, 0.7965], ["O", 0.7228, 0.2195, 0.9201], ["O", 0.5543, 0.8912, 0.7805], ["P", 0.4922, 0.333, 0.9512], ["Si", 0.5506, 0.6776, 0.8459], ["O", 0.659, 0.584, 0.7632], ["O", 0.9045, 0.3485, 0.7705], ["Si", 0.7103, 0.1078, 0.845], ["O", 0.0347, 0.2421, 0.8014], ["O", 0.1836, 0.6939, 0.9072], ["Si", 0.4766, 0.8655, 0.814], ["O", 0.4504, 0.1529, 0.8734], ["O", 0.3111, 0.1837, 0.6649], ["O", 0.192, 0.9723, 0.858], ["O", 0.2506, 0.2967, 0.7683], ["O", 0.7067, 0.8273, 0.6631], ["P", 0.1569, 0.8146, 0.6972], ["O", 0.0473, 0.2099, 0.9135], ["Si", 0.8405, 0.3789, 0.9273], ["O", 0.6441, 0.7987, 0.8688], ["O", 0.6946, 0.2389, 0.8567], ["O", 0.0469, 0.8216, 0.9129], ["P", 0.6596, 0.4945, 0.6762]]}, "structure_after_r2scan": {"lattice_angstrom": [[9.567, 5.524, 0.0], [-9.567, 5.524, 0.0], [0.0, 0.0, 44.906]], "sites_fractional": [["Ga", 0.0016, 0.4955, 0.627], ["Ga", 0.1636, 0.8335, 0.6247], ["Ga", 0.9985, 0.0034, 0.626], ["Ga", 0.1633, 0.3296, 0.6245], ["Ga", 0.3365, 0.6646, 0.6234], ["Ga", 0.3292, 0.1662, 0.6247], ["Ga", 0.4966, 0.4993, 0.6242], ["Ga", 0.6662, 0.8318, 0.6244], ["Ga", 0.4936, 0.9928, 0.6242], ["Ga", 0.6628, 0.3325, 0.6229], ["Ga", 0.8299, 0.6644, 0.6249], ["Ga", 0.8202, 0.1659, 0.6271], ["N", 0.1658, 0.6652, 0.6119], ["N", 0.3293, 0.9991, 0.6105], ["N", 0.1639, 0.1647, 0.6088], ["N", 0.3302, 0.4954, 0.6099], ["N", 0.5024, 0.8326, 0.6088], ["N", 0.4967, 0.3324, 0.6099], ["N", 0.6647, 0.6644, 0.6099], ["N", 0.8312, 0.0045, 0.6117], ["N", 0.6567, 0.1639, 0.6099], ["N", 0.836, 0.4985, 0.6112], ["N", 0.9943, 0.8323, 0.6114], ["N", 0.9932, 0.3271, 0.6114], ["Ga", 0.1662, 0.6662, 0.5677], ["Ga", 0.333, 0.0004, 0.5672], ["Ga", 0.1663, 0.1664, 0.5667], ["Ga", 0.3329, 0.4989, 0.5669], ["Ga", 0.5009, 0.8336, 0.5664], ["Ga", 0.499, 0.3329, 0.5669], ["Ga", 0.6664, 0.6666, 0.567], ["Ga", 0.8336, 0.0015, 0.568], ["Ga", 0.6655, 0.1659, 0.5669], ["Ga", 0.8346, 0.5002, 0.5675], ["Ga", 0.9989, 0.8337, 0.5676], ["Ga", 0.9987, 0.3319, 0.5678], ["N", 0.0, 0.5, 0.5527], ["N", 0.1667, 0.8333, 0.5527], ["N", 0.0, 0.0, 0.5527], ["N", 0.1667, 0.3333, 0.5527], ["N", 0.3333, 0.6667, 0.5527], ["N", 0.3333, 0.1667, 0.5527], ["N", 0.5, 0.5, 0.5527], ["N", 0.6667, 0.8333, 0.5527], ["N", 0.5, 0.0, 0.5527], ["N", 0.6667, 0.3333, 0.5527], ["N", 0.8333, 0.6667, 0.5527], ["N", 0.8333, 0.1667, 0.5527], ["Ga", 0.0, 0.5, 0.5091], ["Ga", 0.1667, 0.8333, 0.5091], ["Ga", 0.0, 0.0, 0.5091], ["Ga", 0.1667, 0.3333, 0.5091], ["Ga", 0.3333, 0.6667, 0.5091], ["Ga", 0.3333, 0.1667, 0.5091], ["Ga", 0.5, 0.5, 0.5091], ["Ga", 0.6667, 0.8333, 0.5091], ["Ga", 0.5, 0.0, 0.5091], ["Ga", 0.6667, 0.3333, 0.5091], ["Ga", 0.8333, 0.6667, 0.5091], ["Ga", 0.8333, 0.1667, 0.5091], ["N", 0.1667, 0.6667, 0.4949], ["N", 0.3333, 1.0, 0.4949], ["N", 0.1667, 0.1667, 0.4949], ["N", 0.3333, 0.5, 0.4949], ["N", 0.5, 0.8333, 0.4949], ["N", 0.5, 0.3333, 0.4949], ["N", 0.6667, 0.6667, 0.4949], ["N", 0.8333, 1.0, 0.4949], ["N", 0.6667, 0.1667, 0.4949], ["N", 0.8333, 0.5, 0.4949], ["N", 0.0, 0.8333, 0.4949], ["N", 1.0, 0.3333, 0.4949], ["Ga", 0.1667, 0.6667, 0.4513], ["Ga", 0.3333, 1.0, 0.4513], ["Ga", 0.1667, 0.1667, 0.4513], ["Ga", 0.3333, 0.5, 0.4513], ["Ga", 0.5, 0.8333, 0.4513], ["Ga", 0.5, 0.3333, 0.4513], ["Ga", 0.6667, 0.6667, 0.4513], ["Ga", 0.8333, 1.0, 0.4513], ["Ga", 0.6667, 0.1667, 0.4513], ["Ga", 0.8333, 0.5, 0.4513], ["Ga", 0.0, 0.8333, 0.4513], ["Ga", 1.0, 0.3333, 0.4513], ["N", 0.0, 0.5, 0.437], ["N", 0.1667, 0.8333, 0.437], ["N", 0.0, 0.0, 0.437], ["N", 0.1667, 0.3333, 0.437], ["N", 0.3333, 0.6667, 0.437], ["N", 0.3333, 0.1667, 0.437], ["N", 0.5, 0.5, 0.437], ["N", 0.6667, 0.8333, 0.437], ["N", 0.5, 0.0, 0.437], ["N", 0.6667, 0.3333, 0.437], ["N", 0.8333, 0.6667, 0.437], ["N", 0.8333, 0.1667, 0.437], ["Ga", 0.0, 0.5, 0.3935], ["Ga", 0.1667, 0.8333, 0.3935], ["Ga", 0.0, 0.0, 0.3935], ["Ga", 0.1667, 0.3333, 0.3935], ["Ga", 0.3333, 0.6667, 0.3935], ["Ga", 0.3333, 0.1667, 0.3935], ["Ga", 0.5, 0.5, 0.3935], ["Ga", 0.6667, 0.8333, 0.3935], ["Ga", 0.5, 0.0, 0.3935], ["Ga", 0.6667, 0.3333, 0.3935], ["Ga", 0.8333, 0.6667, 0.3935], ["Ga", 0.8333, 0.1667, 0.3935], ["N", 0.1667, 0.6667, 0.3792], ["N", 0.3333, 1.0, 0.3792], ["N", 0.1667, 0.1667, 0.3792], ["N", 0.3333, 0.5, 0.3792], ["N", 0.5, 0.8333, 0.3792], ["N", 0.5, 0.3333, 0.3792], ["N", 0.6667, 0.6667, 0.3792], ["N", 0.8333, 1.0, 0.3792], ["N", 0.6667, 0.1667, 0.3792], ["N", 0.8333, 0.5, 0.3792], ["N", 0.0, 0.8333, 0.3792], ["N", 1.0, 0.3333, 0.3792], ["H", 0.3333, 1.0, 0.3565], ["H", 0.1667, 0.1667, 0.3565], ["H", 0.3333, 0.5, 0.3565], ["H", 0.5, 0.8333, 0.3565], ["H", 0.6667, 0.6667, 0.3565], ["H", 0.6667, 0.1667, 0.3565], ["H", 0.8333, 0.5, 0.3565], ["H", 0.0, 0.8333, 0.3565], ["H", 1.0, 0.3333, 0.3565], ["Ga", 0.0011, 0.492, 0.9938], ["Ga", 0.1712, 0.8305, 0.9976], ["Ga", 0.001, 0.0006, 0.0007], ["Ga", 0.1726, 0.3352, 0.0024], ["Ga", 0.3402, 0.6704, 0.0025], ["Ga", 0.3386, 0.1704, 0.0009], ["Ga", 0.5015, 0.5017, 0.003], ["Ga", 0.6712, 0.8366, 0.0012], ["Ga", 0.5071, 0.0066, 0.9984], ["Ga", 0.6757, 0.3389, 0.001], ["Ga", 0.8363, 0.6733, 0.9978], ["Ga", 0.8338, 0.1652, 0.9991], ["N", 0.168, 0.6661, 0.0136], ["N", 0.3357, 0.0002, 0.0124], ["N", 0.169, 0.1656, 0.0139], ["N", 0.3373, 0.5019, 0.0172], ["N", 0.506, 0.8396, 0.0142], ["N", 0.5033, 0.3344, 0.0164], ["N", 0.6702, 0.6686, 0.0147], ["N", 0.837, 0.0012, 0.0158], ["N", 0.6712, 0.1711, 0.0147], ["N", 0.8407, 0.5098, 0.0127], ["N", 0.0066, 0.8347, 0.0131], ["N", 0.0013, 0.3308, 0.0133], ["Ga", 0.1654, 0.666, 0.0568], ["Ga", 0.3334, 0.9992, 0.0568], ["Ga", 0.1668, 0.1663, 0.0578], ["Ga", 0.3339, 0.5003, 0.0593], ["Ga", 0.501, 0.8346, 0.0577], ["Ga", 0.5005, 0.3332, 0.0586], ["Ga", 0.6678, 0.667, 0.0579], ["Ga", 0.8338, 0.0009, 0.0582], ["Ga", 0.6672, 0.1671, 0.0576], ["Ga", 0.8353, 0.5023, 0.0565], ["Ga", 0.001, 0.8328, 0.0569], ["Ga", 0.9992, 0.3336, 0.0569], ["N", 0.0, 0.5, 0.0721], ["N", 0.1667, 0.8333, 0.0721], ["N", 0.0, 0.0, 0.0721], ["N", 0.1667, 0.3333, 0.0721], ["N", 0.3333, 0.6667, 0.0721], ["N", 0.3333, 0.1667, 0.0721], ["N", 0.5, 0.5, 0.0721], ["N", 0.6667, 0.8333, 0.0721], ["N", 0.5, 0.0, 0.0721], ["N", 0.6667, 0.3333, 0.0721], ["N", 0.8333, 0.6667, 0.0721], ["N", 0.8333, 0.1667, 0.0721], ["Ga", 0.0, 0.5, 0.1157], ["Ga", 0.1667, 0.8333, 0.1157], ["Ga", 0.0, 0.0, 0.1157], ["Ga", 0.1667, 0.3333, 0.1157], ["Ga", 0.3333, 0.6667, 0.1157], ["Ga", 0.3333, 0.1667, 0.1157], ["Ga", 0.5, 0.5, 0.1157], ["Ga", 0.6667, 0.8333, 0.1157], ["Ga", 0.5, 0.0, 0.1157], ["Ga", 0.6667, 0.3333, 0.1157], ["Ga", 0.8333, 0.6667, 0.1157], ["Ga", 0.8333, 0.1667, 0.1157], ["N", 0.1667, 0.6667, 0.1299], ["N", 0.3333, 1.0, 0.1299], ["N", 0.1667, 0.1667, 0.1299], ["N", 0.3333, 0.5, 0.1299], ["N", 0.5, 0.8333, 0.1299], ["N", 0.5, 0.3333, 0.1299], ["N", 0.6667, 0.6667, 0.1299], ["N", 0.8333, 1.0, 0.1299], ["N", 0.6667, 0.1667, 0.1299], ["N", 0.8333, 0.5, 0.1299], ["N", 0.0, 0.8333, 0.1299], ["N", 1.0, 0.3333, 0.1299], ["Ga", 0.1667, 0.6667, 0.1735], ["Ga", 0.3333, 1.0, 0.1735], ["Ga", 0.1667, 0.1667, 0.1735], ["Ga", 0.3333, 0.5, 0.1735], ["Ga", 0.5, 0.8333, 0.1735], ["Ga", 0.5, 0.3333, 0.1735], ["Ga", 0.6667, 0.6667, 0.1735], ["Ga", 0.8333, 1.0, 0.1735], ["Ga", 0.6667, 0.1667, 0.1735], ["Ga", 0.8333, 0.5, 0.1735], ["Ga", 0.0, 0.8333, 0.1735], ["Ga", 1.0, 0.3333, 0.1735], ["N", 0.0, 0.5, 0.1878], ["N", 0.1667, 0.8333, 0.1878], ["N", 0.0, 0.0, 0.1878], ["N", 0.1667, 0.3333, 0.1878], ["N", 0.3333, 0.6667, 0.1878], ["N", 0.3333, 0.1667, 0.1878], ["N", 0.5, 0.5, 0.1878], ["N", 0.6667, 0.8333, 0.1878], ["N", 0.5, 0.0, 0.1878], ["N", 0.6667, 0.3333, 0.1878], ["N", 0.8333, 0.6667, 0.1878], ["N", 0.8333, 0.1667, 0.1878], ["Ga", 0.0, 0.5, 0.2313], ["Ga", 0.1667, 0.8333, 0.2313], ["Ga", 0.0, 0.0, 0.2313], ["Ga", 0.1667, 0.3333, 0.2313], ["Ga", 0.3333, 0.6667, 0.2313], ["Ga", 0.3333, 0.1667, 0.2313], ["Ga", 0.5, 0.5, 0.2313], ["Ga", 0.6667, 0.8333, 0.2313], ["Ga", 0.5, 0.0, 0.2313], ["Ga", 0.6667, 0.3333, 0.2313], ["Ga", 0.8333, 0.6667, 0.2313], ["Ga", 0.8333, 0.1667, 0.2313], ["N", 0.1667, 0.6667, 0.2456], ["N", 0.3333, 1.0, 0.2456], ["N", 0.1667, 0.1667, 0.2456], ["N", 0.3333, 0.5, 0.2456], ["N", 0.5, 0.8333, 0.2456], ["N", 0.5, 0.3333, 0.2456], ["N", 0.6667, 0.6667, 0.2456], ["N", 0.8333, 1.0, 0.2456], ["N", 0.6667, 0.1667, 0.2456], ["N", 0.8333, 0.5, 0.2456], ["N", 0.0, 0.8333, 0.2456], ["N", 1.0, 0.3333, 0.2456], ["H", 0.3333, 1.0, 0.2683], ["H", 0.1667, 0.1667, 0.2683], ["H", 0.3333, 0.5, 0.2683], ["H", 0.5, 0.8333, 0.2683], ["H", 0.6667, 0.6667, 0.2683], ["H", 0.6667, 0.1667, 0.2683], ["H", 0.8333, 0.5, 0.2683], ["H", 0.0, 0.8333, 0.2683], ["H", 1.0, 0.3333, 0.2683], ["P", 0.5757, 0.2607, 0.8521], ["Si", 0.228, 0.1791, 0.7462], ["O", 0.5668, 0.9896, 0.8397], ["O", 0.967, 0.2499, 0.7087], ["O", 0.7985, 0.6204, 0.6658], ["O", 0.3577, 0.2099, 0.9595], ["O", 0.5148, 0.3542, 0.9165], ["O", 0.5443, 0.8392, 0.7055], ["O", 0.3826, 0.6415, 0.9635], ["O", 0.1847, 0.5068, 0.8654], ["O", 0.8698, 0.3922, 0.9626], ["Si", 0.736, 0.9267, 0.8918], ["O", 0.9782, 0.419, 0.9062], ["Si", 0.7544, 0.678, 0.7936], ["O", 0.0425, 0.7426, 0.7149], ["O", 0.6352, 0.9503, 0.9138], ["Si", 0.3095, 0.0492, 0.8868], ["O", 0.1733, 0.1832, 0.7136], ["O", 0.655, 0.4913, 0.7114], ["O", 0.1905, 0.8113, 0.9561], ["O", 0.8044, 0.0668, 0.8695], ["O", 0.4566, 0.725, 0.8299], ["P", 0.8496, 0.1223, 0.7247], ["O", 0.5368, 0.1703, 0.7027], ["O", 0.7802, 0.4686, 0.914], ["Si", 0.2035, 0.3748, 0.7913], ["O", 0.6164, 0.3216, 0.962], ["P", 0.6562, 0.4751, 0.9006], ["O", 0.0304, 0.6199, 0.77], ["O", 0.9715, 0.9783, 0.96], ["O", 0.3562, 0.877, 0.7998], ["O", 0.4503, 0.5441, 0.8648], ["Si", 0.6899, 0.8451, 0.6977], ["O", 0.2665, 0.7542, 0.6964], ["O", 0.0821, 0.5034, 0.7248], ["Si", 0.0288, 0.9346, 0.7889], ["O", 0.2475, 0.1362, 0.904], ["O", 0.0765, 0.0289, 0.8197], ["P", 0.1698, 0.8143, 0.9224], ["O", 0.2225, 0.3726, 0.9627], ["O", 0.2692, 0.971, 0.7102], ["O", 0.5254, 0.0168, 0.9583], ["O", 0.8801, 0.1131, 0.7581], ["O", 0.3147, 0.9383, 0.9093], ["O", 0.7908, 0.1473, 0.8122], ["O", 0.8596, 0.8424, 0.7856], ["P", 0.1415, 0.1805, 0.8925], ["O", 0.3236, 0.7449, 0.7505], ["O", 0.8403, 0.7179, 0.9562], ["O", 0.4608, 0.9435, 0.6631], ["O", 0.6686, 0.6115, 0.9011], ["Si", 0.2883, 0.4496, 0.8554], ["O", 0.1771, 0.3176, 0.6646], ["P", 0.8384, 0.853, 0.9473], ["O", 0.1891, 0.4998, 0.7772], ["Si", 0.1731, 0.1781, 0.6776], ["Si", 0.4135, 0.0846, 0.7258], ["O", 0.753, 0.1731, 0.6653], ["O", 0.6292, 0.4097, 0.868], ["O", 0.8495, 0.6104, 0.8035], ["Si", 0.4191, 0.8022, 0.6814], ["O", 0.943, 0.8093, 0.8504], ["O", 0.2989, 0.4297, 0.8203], ["O", 0.7016, 0.8345, 0.9609], ["Si", 0.6656, 0.0687, 0.9391], ["O", 0.8337, 0.8885, 0.9137], ["O", 0.3769, 0.1854, 0.7444], ["O", 0.534, 0.4993, 0.665], ["O", 0.6562, 0.3584, 0.6651], ["O", 0.0379, 0.0513, 0.8724], ["O", 0.8203, 0.3728, 0.7056], ["O", 0.7026, 0.7307, 0.7185], ["O", 0.1279, 0.5358, 0.9607], ["O", 0.4619, 0.0111, 0.7513], ["O", 0.2327, 0.2942, 0.8692], ["O", 0.7143, 0.1254, 0.7223], ["Si", 0.9062, 0.2196, 0.7867], ["O", 0.1403, 0.8404, 0.6648], ["P", 0.6077, 0.5832, 0.732], ["O", 0.0311, 0.0419, 0.6656], ["O", 0.7984, 0.1076, 0.9606], ["P", 0.4145, 0.87, 0.7672], ["P", 0.0116, 0.6658, 0.8016], ["O", 0.2548, 0.5137, 0.9175], ["Si", 0.6968, 0.2207, 0.6937], ["O", 0.0648, 0.6209, 0.8264], ["P", 0.0588, 0.9523, 0.8503], ["Si", 0.1365, 0.5303, 0.898], ["Si", 0.9791, 0.4086, 0.6989], ["P", 0.2482, 0.5146, 0.9518], ["O", 0.8287, 0.9873, 0.711], ["O", 0.458, 0.5271, 0.7322], ["O", 0.6443, 0.6537, 0.8195], ["Si", 0.0619, 0.499, 0.76], ["O", 0.1074, 0.0349, 0.7617], ["O", 0.3936, 0.6717, 0.6614], ["O", 0.5102, 0.4768, 0.9621], ["O", 0.0265, 0.4707, 0.6665], ["O", 0.0848, 0.8267, 0.7954], ["O", 0.7201, 0.2122, 0.9197], ["O", 0.5557, 0.8865, 0.7816], ["P", 0.4959, 0.3394, 0.9513], ["Si", 0.5608, 0.6801, 0.8463], ["O", 0.6762, 0.5921, 0.763], ["O", 0.9184, 0.3552, 0.7708], ["Si", 0.7268, 0.1123, 0.8455], ["O", 0.0497, 0.2531, 0.8022], ["O", 0.1678, 0.687, 0.9061], ["Si", 0.4866, 0.8687, 0.8157], ["O", 0.4689, 0.1504, 0.8758], ["O", 0.3104, 0.1759, 0.6649], ["O", 0.2105, 0.9798, 0.8574], ["O", 0.2578, 0.3068, 0.7675], ["O", 0.7109, 0.8345, 0.6634], ["P", 0.1708, 0.8201, 0.6971], ["O", 0.0648, 0.2131, 0.9141], ["Si", 0.8416, 0.3697, 0.9275], ["O", 0.6623, 0.8052, 0.8676], ["O", 0.7111, 0.2448, 0.8569], ["O", 0.0549, 0.8355, 0.9126], ["P", 0.6617, 0.4949, 0.6763]]}, "definitions": "The barrier for holes is the channel's valence edge less the insulator's, and that for electrons is the insulator's conduction edge less the channel's. By our own rule, the glass's valence edge passes over one filled level for every 20 anions, which in oxides usually puts it 0.2 to 0.7 eV under the highest, and with nitrogen can put it further. Its conduction edge passes over up to as many empty levels that are spread over fewer than ten atoms.", "run_times": ["r²SCAN and HSE06 on the channel's crystal (4 atoms): 11 s on 16 vCPUs (Intel Xeon).", "melt, quench and vibrations of the glass with PET-MAD, 6 runs (112 atoms): 1,747 to 2,928 s each on 4 vCPUs (AMD EPYC).", "r²SCAN relaxation of the glass in the DFT code, 6 runs (112 atoms): 203 to 771 s each on 16 vCPUs (AMD EPYC, Intel Xeon).", "levels of the glass in the DFT code, once with HSE06 and twice with dielectric-dependent PBE0, 6 runs (112 atoms): 220 to 717 s each on 16 vCPUs (AMD EPYC, Intel Xeon).", "melt and quench of the insulator on the channel with PET-MAD, 10 runs (289 atoms): 1,293 to 3,683 s each on 16 vCPUs (AMD EPYC).", "r²SCAN relaxation of the stack in the DFT code, 10 runs (379 atoms): 334 to 2,213 s each on 16 vCPUs (AMD EPYC, Intel Xeon)."]}